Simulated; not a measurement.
{"formula": "Cu6OF11", "space_group": "P1", "property": "effective masses", "method": {"name": "r²SCAN without spin–orbit coupling or phonons, as the bare bands' conductivity masses, averaged over each edge's carriers at 300 K", "program": "The DFT code and BoltzTraP2 26.3.1"}, "notes": ["A carrier's mass is the harmonic mean over directions.", "The distance to the next band is the least at one k-point, among the states within 0.1 eV of the edge.", "The moments are held in their order, which a real crystal may have lost at 300 K. Another order, even of nearly the same energy, can halve or double a heavy mass.", "Values are capped at 50 mₑ. A heavier mass is only rough, and the interpolation's noise can make it far too light.", "The calculated cell is nearly 6 copies of a smaller one. That folds the bands, so the next band can be the same one, brought from another wavevector.", "The remaining notes are on the crystal's structure and ground state.", "r²SCAN can choose the wrong magnetic order, or give one to a crystal that really has none."], "caution": "Some of these results are doubtful; see the notes after them.", "values": {"electron_mass_mₑ": 6.2, "electron_masses_by_direction_mₑ": {"along a": 2.2, "at 27° from [1−1−1]": 49, "at 20° from the normal to the ab plane": "over 50"}, "electron_density_of_states_mass_mₑ": 8.8, "effective_density_of_conduction_states_at_300_K_per_cm3": 6.5e+20, "distance_to_the_next_conduction_band_of_its_spin_eV": 0.16, "hole_mass_mₑ": 18, "hole_masses_by_direction_mₑ": {"at 13° from c": 12, "at 16° from the normal to the ac plane": 17, "at 10° from the normal to the bc plane": 42}, "hole_density_of_states_mass_mₑ": 13, "effective_density_of_valence_states_at_300_K_per_cm3": 1.2e+21, "distance_to_the_next_valence_band_of_its_spin_eV": 0.02}, "structure": {"cell": {"a": 5.538, "b": 5.896, "c": 6.949, "alpha": 76.39, "beta": 72.77, "gamma": 69.45}, "sites": [["Cu", "1a", 0, 0, 0], ["Cu", "1a", 0.0057, 0.0065, 0.5204], ["Cu", "1a", 0.3135, 0.3122, 0.6797], ["Cu", "1a", 0.3307, 0.3353, 0.1787], ["Cu", "1a", 0.6593, 0.6623, 0.8432], ["Cu", "1a", 0.6645, 0.668, 0.3471], ["O", "1a", 0.1118, 0.0803, 0.7198], ["F", "1a", 0.0163, 0.6051, 0.6823], ["F", "1a", 0.2363, 0.2649, 0.967], ["F", "1a", 0.3085, 0.7146, 0.0091], ["F", "1a", 0.3614, 0.9485, 0.3511], ["F", "1a", 0.4238, 0.4008, 0.3946], ["F", "1a", 0.5566, 0.5715, 0.6385], ["F", "1a", 0.6448, 0.0518, 0.6745], ["F", "1a", 0.6865, 0.2793, 0.0229], ["F", "1a", 0.7583, 0.7442, 0.0536], ["F", "1a", 0.9114, 0.927, 0.3027], ["F", "1a", 0.9723, 0.392, 0.3345]], "relaxed_in": "r²SCAN", "starting_structure": "a calculated one from the Materials Project"}, "ground_state": {"method": "r²SCAN", "program": "dft", "energy_above_hull_meV_per_atom": 42, "magnetic_order": "antiferromagnetic"}, "notes_on_the_results": {"notes": ["Electrons: 2.24 mₑ along a, 49.2 at 27° from [1−1−1] and 72 at 20° from the normal to the ab plane, with a harmonic mean of 6.23. Their density-of-states mass, with all bands and valleys, is 8.78 mₑ. At the edge's own wavevector, the next band of its spin lies 0.22 eV higher. Among the states within 0.1 eV of the edge, that vertical distance falls to about 0.16 eV.", "The gap of these bands, 0.40 eV, is well under HSE06's, 1.98, but HSE06 can overstate the gaps of such compounds, so either may be the nearer.", "The real crystal may be a metal, without these band edges.", "The remaining notes are on the crystal's structure and ground state.", "Against the structure on which the magnetic orders were first compared, the lowest one's relaxation shifts atoms by up to 0.15 Å.", "Without a U, the gap in r²SCAN of a compound with moments on an open d shell can be several times too narrow."], "on_the_method": {"known_error": "We have no test on magnets or on bands as narrow as its electrons' and holes', whose masses depend strongly on the functional, and whose real carriers often hop as small polarons."}}, "run_times": {"this_property": ["r²SCAN single point with band energies, 8 runs (36 atoms, 120 k-points, spin-polarised): from 61 s (bands at 1 k-point) to 5.0 min (bands at 160 k-points) on 16 vCPUs, summing to 24 min.", "BoltzTraP2, band interpolation and Boltzmann transport (36 atoms, 18 bands, 337 irreducible k-points): 6 s on 4 vCPUs (AMD EPYC).", "Together these used 6.3 vCPU-hours."]}}